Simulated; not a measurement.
{"material": "Pnnm Pd₂B(110) on P6₃/mmc Tb(0001)", "family": "joints between two conductors", "design": {"substrate": "Tb", "film": "Pd2B", "fit": 1}, "method": "One abrupt interface between two stoichiometric slabs in vacuum, at 0 K, with the film strained to the substrate. Indices are on the axes of each space group's standard setting. Each crystal was relaxed beforehand in r²SCAN+rVV10 in VASP. The learned potential PET-MAD ranked its faces and endings, and with D3 chose the arrangement, and but for magnetic metals and some other magnets set the film's thinning and inner displacements and each slab's far face, which DFT holds as they are. r²SCAN+rVV10 in our DFT code (PAW, 480 eV, dipole correction) relaxed up to 6 Å on each side of the interface, and the same atoms of each slab alone, for up to three pairs of endings. The values are those of the pair with the highest work of separation less the cost of its two cuts, which is the potential's less what the bare slabs gain in DFT.", "check_against_measurements": {"summary": "The works were compared with published values for 30 pairs. The 6 pairs of solid elements, whose values rest on estimated surface energies, were 0.27 J/m² off (root mean square), but the 24 of a metal on a carbide, nitride or boride, mostly measured as liquid drops and then raised by 28% (the median by which the solid metals' calculated surface energies exceed their liquids' measured surface tensions), were 1.3 J/m² too high on average, and their differences hardly beat predicting none (1.15 against 1.26 J/m²). The work functions of 41 faces, nearly all of elements, were 0.31 eV off, and 0.11 eV too low on average. Works between other compounds, and the distance, are unchecked. About a fifth of the library was added after this comparison: most of its magnets, ordered alloys and semimetals, every crystal of over 24 atoms, and those with Pr, Nd or a noble gas.", "properties": {"work of separation": {"bar": "missed, with an error in a change of 1.18 J/m², against a bar of 0.45 and 1.44 for predicting no change", "least_change_taken_as_resolved": "1.45 J/m²"}, "contact potential": {"bar": "missed, with an error in a change of 0.41 eV, against a bar of 0.30 and 0.82 for predicting no change", "least_change_taken_as_resolved": "0.45 eV"}}}, "known_limit": "Where our DFT code holds a lanthanide's 4f shell in the core, it uses pslibrary's PAW files with an added f projector. That projector was set by agreement with VASP, so a repeat in VASP isn't wholly independent.", "warnings": ["The 4f electrons of Tb are held in the core, as for a trivalent atom, by pslibrary's PAW files with an added f projector that was set by agreement with VASP.", "Nothing tests how far the two crystals would react in time, or whether this interface could be grown. Other faces, endings or oxygen contents can give very different values."], "substrate": {"formula": "Tb", "space_group": "P6_3/mmc", "lattice_lengths_A": [3.636, 3.636, 5.632], "face": "(0001)", "cells_in_the_ending": 1, "outer_planes_before_relaxing": "Tb, Tb at 2.8 Å", "bare_work_function_eV": 3.35}, "film": {"formula": "Pd2B", "space_group": "Pnnm", "lattice_lengths_A": [4.702, 5.133, 3.137], "face": "(110)", "cells_in_the_ending": 1, "outer_planes_before_relaxing": "Pd, Pd at 1.1 Å, B₂ at 1.4 Å, Pd at 1.7 Å", "on_the_relaxed_bare_face": "each element's outermost atom lies at a depth of 0.0 Å for Pd and 1.2 Å for B", "note": "The lattice lengths are the unstrained crystal's, and the bare levels the strained film's.", "bare_work_function_eV": 4.43}, "fit": "2 cells of Pd₂B(110) on 4 of Tb(0001), with [001] along [1-100], in 45.8 Å² and 68 atoms; the film is strained by +4.5% and +0.4% in the plane and −1.3% along its normal", "values": {"work_of_separation_J_per_m2": 3.3, "shortest_distance_across_A": 2.71, "contact_potential_eV": 1.08}, "standard_errors": {}, "definitions": {"work_of_separation_J_per_m2": "The energy to part the interface into two relaxed slabs, with the film still strained.", "shortest_distance_across_A": "The shortest distance between an atom of the substrate and one of the film.", "contact_potential_eV": "The film's work function less the substrate's, on the bare faces that join."}, "search": ["the learned potential PET-MAD, with D3's dispersion, relaxed 32 placings, and has a work of separation of 3.23 J/m² for this one", "Tb ends, before relaxing and in one cell of its face, in Tb, Tb at 2.8 Å", "Pd₂B ends, before relaxing and in one cell of its face, in Pd, Pd at 1.1 Å, B₂ at 1.4 Å, Pd at 1.7 Å", "the potential has no spin, and was given Y in place of Tb"], "other_endings": [], "bonding": "shortest distance across 2.71 Å (Pd–Tb, the film's atom first); contacts within 1.17 times their covalent radii and 0.7 Å of both atoms' shortest: Pd–Tb 30.6 per nm² at 2.71–3.27 Å, B–Tb 8.7 per nm² at 3.01–3.11 Å", "structure": {"cell_A": [[0.0, 6.298, 0.0], [-7.272, 0.0, 0.0], [0.0, 0.0, 40.32]], "symbols": "Tb Tb Tb Tb Tb Tb Tb Tb Tb Tb Tb Tb Tb Tb Tb Tb Tb Tb Tb Tb Pd Pd B B Pd Pd Pd Pd B B Pd Pd Pd Pd B B Pd Pd Pd Pd B B Pd Pd Pd Pd B B Pd Pd Pd Pd B B Pd Pd Pd Pd B B Pd Pd Pd Pd B B Pd Pd", "substrate_atoms": 20, "positions_from_the_learned_potential_A": [[-1.82, 1.04, 7.23], [-3.64, 2.1, 9.97], [-1.82, 1.05, 12.82], [-3.64, 2.01, 15.6], [-1.98, 0.99, 18.93], [-3.64, 4.19, 7.23], [-5.45, 5.25, 9.97], [-3.64, 4.2, 12.82], [-5.45, 5.16, 15.6], [-3.41, 4.12, 18.26], [-5.45, 1.04, 7.23], [-7.27, 2.1, 9.97], [-5.45, 1.05, 12.82], [-0.13, 2.2, 15.74], [-5.66, 0.97, 18.26], [-0.0, 4.19, 7.23], [-1.82, 5.25, 9.97], [0.0, 4.2, 12.82], [-1.68, 5.35, 15.73], [-7.09, 4.11, 19.04], [-1.67, 2.48, 33.09], [-4.07, 4.06, 32.03], [-5.48, 2.48, 31.88], [-1.83, 4.06, 31.82], [-6.86, 4.06, 31.65], [-2.07, 2.48, 30.41], [-4.97, 2.49, 29.78], [-0.13, 4.06, 28.73], [-1.55, 2.48, 28.4], [-5.19, 4.07, 28.42], [-2.98, 4.06, 28.14], [-5.42, 2.5, 27.05], [-1.02, 2.49, 26.37], [-3.36, 4.06, 25.34], [-4.78, 2.49, 25.08], [-1.16, 4.06, 24.99], [-6.2, 4.07, 24.75], [-1.21, 2.51, 23.59], [-4.27, 2.48, 23.06], [-6.71, 4.07, 21.9], [-0.91, 2.52, 21.39], [-4.52, 4.06, 21.75], [-2.25, 4.08, 21.08], [-4.57, 2.53, 20.34], [-1.67, 5.63, 33.09], [-4.07, 0.91, 32.03], [-5.48, 5.63, 31.88], [-1.83, 0.91, 31.82], [-6.86, 0.91, 31.65], [-2.07, 5.63, 30.41], [-4.97, 5.64, 29.78], [-0.13, 0.91, 28.73], [-1.55, 5.63, 28.4], [-5.19, 0.92, 28.42], [-2.98, 0.91, 28.14], [-5.42, 5.65, 27.05], [-1.02, 5.63, 26.37], [-3.35, 0.92, 25.31], [-4.78, 5.64, 25.08], [-1.15, 0.92, 24.96], [-6.2, 0.92, 24.7], [-1.21, 5.62, 23.59], [-4.25, 5.64, 23.06], [-6.85, 0.94, 21.11], [-0.89, 5.63, 21.39], [-4.63, 0.91, 21.7], [-2.4, 0.91, 21.65], [-4.64, 5.6, 20.34]], "relaxed_positions_A": [[-1.82, 1.04, 7.23], [-3.64, 2.1, 9.97], [-1.82, 1.05, 12.82], [-3.65, 2.03, 15.53], [-2.07, 0.96, 19.0], [-3.64, 4.19, 7.23], [-5.45, 5.25, 9.97], [-3.64, 4.2, 12.82], [-5.46, 5.18, 15.53], [-3.44, 4.12, 18.19], [-5.45, 1.04, 7.23], [-7.27, 2.1, 9.97], [-5.45, 1.05, 12.82], [-0.15, 2.23, 15.67], [-5.7, 0.97, 18.16], [-0.0, 4.19, 7.23], [-1.82, 5.25, 9.97], [0.0, 4.2, 12.82], [-1.69, 5.37, 15.69], [-7.04, 4.09, 19.06], [-1.55, 2.48, 33.04], [-3.95, 4.05, 31.98], [-5.36, 2.48, 31.83], [-1.71, 4.05, 31.77], [-6.74, 4.05, 31.59], [-1.95, 2.48, 30.36], [-4.85, 2.49, 29.73], [-0.01, 4.06, 28.68], [-1.43, 2.48, 28.35], [-5.07, 4.07, 28.36], [-2.86, 4.05, 28.09], [-5.3, 2.5, 27.0], [-0.9, 2.48, 26.32], [-3.3, 4.06, 25.26], [-4.74, 2.49, 25.02], [-1.1, 4.06, 24.95], [-6.17, 4.06, 24.74], [-1.18, 2.51, 23.55], [-4.34, 2.5, 22.98], [-6.73, 4.06, 21.85], [-0.92, 2.51, 21.37], [-4.51, 4.05, 21.63], [-2.26, 4.07, 21.08], [-4.56, 2.46, 20.24], [-1.55, 5.63, 33.04], [-3.95, 0.9, 31.98], [-5.36, 5.63, 31.83], [-1.71, 0.9, 31.77], [-6.74, 0.9, 31.59], [-1.95, 5.63, 30.36], [-4.85, 5.64, 29.73], [-0.01, 0.91, 28.68], [-1.43, 5.63, 28.35], [-5.07, 0.92, 28.36], [-2.86, 0.9, 28.09], [-5.3, 5.65, 27.0], [-0.9, 5.63, 26.32], [-3.29, 0.91, 25.21], [-4.74, 5.64, 25.02], [-1.09, 0.91, 24.93], [-6.17, 0.91, 24.67], [-1.19, 5.61, 23.56], [-4.33, 5.61, 22.98], [-6.88, 0.92, 21.07], [-0.91, 5.63, 21.38], [-4.67, 0.9, 21.67], [-2.41, 0.91, 21.68], [-4.62, 5.64, 20.25]], "largest_force_eV_per_A": 0.029}, "run_times": ["structure search with the learned potential PET-MAD and D3 (68 atoms): 97 s on 16 vCPUs (AMD EPYC).", "r²SCAN+rVV10 relaxation of a slab in our DFT code, 3 runs (20 to 68 atoms): 43 to 208 s each on 16 vCPUs (AMD EPYC, Intel Xeon).", "r²SCAN+rVV10 single point of a slab in our DFT code, 3 runs (20 to 68 atoms): 58 to 158 s each on 16 vCPUs (AMD EPYC, Intel Xeon)."]}